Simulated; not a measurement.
{"series": "infrared bands: on hydroxylated α-Al₂O₃(0001), with 15.3 bridging OH per nm²: a precursor of Si binds at O–H and loses Cl as HCl", "what_changes": "the rest of the precursor", "about": "These values are gathered from the members' own records, and the series may have further members that aren't given here. A pair of members is compared in the methods that have both. The methods disagree on it if two put it in opposite orders, each by more than any stated margin, and it's otherwise too close to tell if one is within that margin. Signs are counted likewise. A percentage is null where the mean size is within the margin. Agreement between methods doesn't show that they're right.", "quantities": [{"quantity": "the harmonic wavenumber of the highest heavy-atom stretch of O on two A and M, after the step, in cm⁻¹", "methods_and_checks": ["Plane-wave PAW DFT on slabs in VASP 6.6.1, with each method's force constants at its own minimum, for the atoms around the named group alone. In the quantity's name, M stands for an added group's central atom, A for one of the face's own atoms other than C, N, O or a chalcogen, and Hal for a halogen. A mean is over r²SCAN+rVV10's modes of that motion, by our code's assignment, whatever their phase or intensity, so neither it nor a highest mode need be where a member's band peaks. The other methods' modes are matched to those. Anharmonicity, which these values lack, lowers a stretch of H by about 4%, or more if it's hydrogen-bonded. Against 27 measured bands of groups on oxides and nitrides, mostly as powders or films, r²SCAN+rVV10's wavenumbers (with anharmonicity for stretches of H, and otherwise harmonic) are a median 1.5% off, or 27 cm⁻¹, with 11 too high. 25 are within 6%, and the worst is 9% off. Of 24 differences of 20 cm⁻¹ or more between like bands, 19 have the right sign, and their median error is 60%. 2 more measured bands couldn't be matched with a calculated one. 1 hadn't finished, and couldn't turn the verdict. That missed our marks, which were a median of 2.5%, nine in ten within 6%, four signs in five, and differences to 50%."], "members": [{"member": "Si(nPr)Cl₃", "note": "Here it's the highest heavy-atom stretch of O on two Al and Si.", "r²SCAN+rVV10": 971.0, "rev-vdW-DF2": 936.0, "PBEsol": 942.0}, {"member": "SiCl₄", "note": "Here it's the highest heavy-atom stretch of O on two Al and Si.", "r²SCAN+rVV10": 1028.0, "rev-vdW-DF2": 991.0, "PBEsol": 1004.0}], "agreement": {"margin": 10.0, "all methods": {"on_each_member's_sign": {"agree": 2, "disagree": 0}, "on_each_pair's_order": {"agree": 1, "disagree": 0}}, "rev-vdW-DF2 against r²SCAN+rVV10": {"on_each_member's_sign": {"agree": 2, "disagree": 0}, "on_each_pair's_order": {"agree": 1, "disagree": 0}, "mean_difference": -36.0, "mean_absolute_difference_as_percent_of_the_mean_size": 3.6, "mean_absolute_difference_in_changes_between_members_as_percent_of_their_mean_size": 3.5}, "PBEsol against r²SCAN+rVV10": {"on_each_member's_sign": {"agree": 2, "disagree": 0}, "on_each_pair's_order": {"agree": 1, "disagree": 0}, "mean_difference": -26.5, "mean_absolute_difference_as_percent_of_the_mean_size": 2.7, "mean_absolute_difference_in_changes_between_members_as_percent_of_their_mean_size": 8.8}}}, {"quantity": "the harmonic wavenumber of the highest heavy-atom stretch of OH on two A, after the step, in cm⁻¹", "methods_and_checks": ["Plane-wave PAW DFT on slabs in VASP 6.6.1, with each method's force constants at its own minimum, for the atoms around the named group alone. In the quantity's name, M stands for an added group's central atom, A for one of the face's own atoms other than C, N, O or a chalcogen, and Hal for a halogen. A mean is over r²SCAN+rVV10's modes of that motion, by our code's assignment, whatever their phase or intensity, so neither it nor a highest mode need be where a member's band peaks. The other methods' modes are matched to those. Anharmonicity, which these values lack, lowers a stretch of H by about 4%, or more if it's hydrogen-bonded. Against 27 measured bands of groups on oxides and nitrides, mostly as powders or films, r²SCAN+rVV10's wavenumbers (with anharmonicity for stretches of H, and otherwise harmonic) are a median 1.5% off, or 27 cm⁻¹, with 11 too high. 25 are within 6%, and the worst is 9% off. Of 24 differences of 20 cm⁻¹ or more between like bands, 19 have the right sign, and their median error is 60%. 2 more measured bands couldn't be matched with a calculated one. 1 hadn't finished, and couldn't turn the verdict. That missed our marks, which were a median of 2.5%, nine in ten within 6%, four signs in five, and differences to 50%."], "members": [{"member": "Si(nPr)Cl₃", "note": "Here it's the highest heavy-atom stretch of OH on two Al.", "r²SCAN+rVV10": 693.0, "rev-vdW-DF2": 679.0, "PBEsol": 677.0}, {"member": "SiCl₄", "note": "Here it's the highest heavy-atom stretch of OH on two Al.", "r²SCAN+rVV10": 682.0, "rev-vdW-DF2": 668.0, "PBEsol": 669.0}], "agreement": {"margin": 10.0, "all methods": {"on_each_member's_sign": {"agree": 2, "disagree": 0}, "on_each_pair's_order": {"agree": 0, "disagree": 0, "too_close_to_tell": 1}}, "rev-vdW-DF2 against r²SCAN+rVV10": {"on_each_member's_sign": {"agree": 2, "disagree": 0}, "on_each_pair's_order": {"agree": 1, "disagree": 0}, "mean_difference": -14.0, "mean_absolute_difference_as_percent_of_the_mean_size": 2.0, "mean_absolute_difference_in_changes_between_members_as_percent_of_their_mean_size": 0.0}, "PBEsol against r²SCAN+rVV10": {"on_each_member's_sign": {"agree": 2, "disagree": 0}, "on_each_pair's_order": {"agree": 0, "disagree": 0, "too_close_to_tell": 1}, "mean_difference": -14.5, "mean_absolute_difference_as_percent_of_the_mean_size": 2.1, "mean_absolute_difference_in_changes_between_members_as_percent_of_their_mean_size": 27.3}}}, {"quantity": "the harmonic wavenumber of the mean O–H stretch of hydrogen-bonded OH on two A, after the step, in cm⁻¹", "methods_and_checks": ["Plane-wave PAW DFT on slabs in VASP 6.6.1, with each method's force constants at its own minimum, for the atoms around the named group alone. In the quantity's name, M stands for an added group's central atom, A for one of the face's own atoms other than C, N, O or a chalcogen, and Hal for a halogen. A mean is over r²SCAN+rVV10's modes of that motion, by our code's assignment, whatever their phase or intensity, so neither it nor a highest mode need be where a member's band peaks. The other methods' modes are matched to those. Anharmonicity, which these values lack, lowers a stretch of H by about 4%, or more if it's hydrogen-bonded. Against 27 measured bands of groups on oxides and nitrides, mostly as powders or films, r²SCAN+rVV10's wavenumbers (with anharmonicity for stretches of H, and otherwise harmonic) are a median 1.5% off, or 27 cm⁻¹, with 11 too high. 25 are within 6%, and the worst is 9% off. Of 24 differences of 20 cm⁻¹ or more between like bands, 19 have the right sign, and their median error is 60%. 2 more measured bands couldn't be matched with a calculated one. 1 hadn't finished, and couldn't turn the verdict. That missed our marks, which were a median of 2.5%, nine in ten within 6%, four signs in five, and differences to 50%."], "members": [{"member": "SiCl₄", "note": "Here it's the mean O–H stretch of hydrogen-bonded OH on two Al.", "r²SCAN+rVV10": 3801.0, "rev-vdW-DF2": 3658.0, "PBEsol": 3636.0}, {"member": "SiH₂Cl₂", "note": "Here it's the mean O–H stretch of hydrogen-bonded OH on two Al.", "r²SCAN+rVV10": 3793.0, "rev-vdW-DF2": 3654.0, "PBEsol": 3632.0}], "agreement": {"margin": 10.0, "all methods": {"on_each_member's_sign": {"agree": 2, "disagree": 0}, "on_each_pair's_order": {"agree": 0, "disagree": 0, "too_close_to_tell": 1}}, "rev-vdW-DF2 against r²SCAN+rVV10": {"on_each_member's_sign": {"agree": 2, "disagree": 0}, "on_each_pair's_order": {"agree": 0, "disagree": 0, "too_close_to_tell": 1}, "mean_difference": -141.0, "mean_absolute_difference_as_percent_of_the_mean_size": 3.7, "mean_absolute_difference_in_changes_between_members_as_percent_of_their_mean_size": null}, "PBEsol against r²SCAN+rVV10": {"on_each_member's_sign": {"agree": 2, "disagree": 0}, "on_each_pair's_order": {"agree": 0, "disagree": 0, "too_close_to_tell": 1}, "mean_difference": -163.0, "mean_absolute_difference_as_percent_of_the_mean_size": 4.3, "mean_absolute_difference_in_changes_between_members_as_percent_of_their_mean_size": null}}}, {"quantity": "the harmonic wavenumber of the mean O–H stretch of weakly hydrogen-bonded OH on two A, after the step, in cm⁻¹", "methods_and_checks": ["Plane-wave PAW DFT on slabs in VASP 6.6.1, with each method's force constants at its own minimum, for the atoms around the named group alone. In the quantity's name, M stands for an added group's central atom, A for one of the face's own atoms other than C, N, O or a chalcogen, and Hal for a halogen. A mean is over r²SCAN+rVV10's modes of that motion, by our code's assignment, whatever their phase or intensity, so neither it nor a highest mode need be where a member's band peaks. The other methods' modes are matched to those. Anharmonicity, which these values lack, lowers a stretch of H by about 4%, or more if it's hydrogen-bonded. Against 27 measured bands of groups on oxides and nitrides, mostly as powders or films, r²SCAN+rVV10's wavenumbers (with anharmonicity for stretches of H, and otherwise harmonic) are a median 1.5% off, or 27 cm⁻¹, with 11 too high. 25 are within 6%, and the worst is 9% off. Of 24 differences of 20 cm⁻¹ or more between like bands, 19 have the right sign, and their median error is 60%. 2 more measured bands couldn't be matched with a calculated one. 1 hadn't finished, and couldn't turn the verdict. That missed our marks, which were a median of 2.5%, nine in ten within 6%, four signs in five, and differences to 50%."], "members": [{"member": "SiH₂Cl₂", "note": "Here it's the mean O–H stretch of weakly hydrogen-bonded OH on two Al.", "r²SCAN+rVV10": 3793.0, "rev-vdW-DF2": 3654.0, "PBEsol": 3632.0}, {"member": "SiMe₃Cl", "note": "Here it's the mean O–H stretch of weakly hydrogen-bonded OH on two Al.", "r²SCAN+rVV10": 3846.0, "rev-vdW-DF2": 3710.0, "PBEsol": 3688.0, "HSE06-D3(BJ)": 3913.0}], "agreement": {"margin": 10.0, "all methods": {"on_each_member's_sign": {"agree": 2, "disagree": 0}, "on_each_pair's_order": {"agree": 1, "disagree": 0}}, "rev-vdW-DF2 against r²SCAN+rVV10": {"on_each_member's_sign": {"agree": 2, "disagree": 0}, "on_each_pair's_order": {"agree": 1, "disagree": 0}, "mean_difference": -138.0, "mean_absolute_difference_as_percent_of_the_mean_size": 3.6, "mean_absolute_difference_in_changes_between_members_as_percent_of_their_mean_size": 5.7}, "PBEsol against r²SCAN+rVV10": {"on_each_member's_sign": {"agree": 2, "disagree": 0}, "on_each_pair's_order": {"agree": 1, "disagree": 0}, "mean_difference": -160.0, "mean_absolute_difference_as_percent_of_the_mean_size": 4.2, "mean_absolute_difference_in_changes_between_members_as_percent_of_their_mean_size": 5.7}}}]}